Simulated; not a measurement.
{"formula": "BaGaSnH", "space_group": "P3m1", "property": "spin–orbit splittings at the band edges", "method": {"name": "r²SCAN with spin–orbit coupling", "program": "dft", "known_error": "In our tests on 11 semiconductors with no atom heavier than tellurium, r²SCAN's split-off energies were typically 5% under the measured ones (in Carrier and Wei, arXiv:cond-mat/0403409), while its gaps are usually too narrow, and its spin splittings have had only one test against measurement (Sakano et al., arXiv:1205.3005)."}, "notes": ["The bands, and so the gap, were made self-consistent with spin–orbit coupling, with no atom moved.", "The remaining notes are on the crystal's structure and ground state.", "With spin–orbit coupling a gap in r²SCAN is usually too narrow, so it needn't be nearer the real one than the gap without."], "structure": {"cell": {"a": 4.561, "c": 5.387}, "sites": [["Ba", "1a", 0, 0, 0], ["Ga", "1b", "1/3", "2/3", 0.4172], ["Sn", "1c", "2/3", "1/3", 0.5419], ["H", "1b", "1/3", "2/3", 0.0985]], "relaxed_in": "r²SCAN", "starting_structure": "a calculated one from the Materials Project"}, "values": {"r²SCAN_gap_without_the_coupling_eV": 0.55, "r²SCAN_gap_with_the_coupling_eV": 0.42, "valence_top_at": "A", "conduction_bottom_at": "A", "valence_split_off_energy_eV": 0.36, "valence_spin_splitting_meV": 0, "valence_spin_splitting_coefficient_α_eV_Å": "under 0.05", "conduction_spin_splitting_meV": 0, "conduction_spin_splitting_coefficient_α_eV_Å": 0.22}, "ground_state": {"method": "r²SCAN", "program": "dft", "energy_above_hull_meV_per_atom": 0, "magnetic_order": "none"}, "notes_on_the_results": {"notes": ["Without the coupling, the valence edge at A has three levels within 257 meV. With it, the second pair of levels there lies 177 meV lower than the first, and the third 508 meV lower. That fits one threefold level which the crystal field has split, with a split-off energy of 357 meV, though the levels' orbitals weren't examined.", "Without the coupling, the conduction edge isn't a threefold level that lies clear of the other bands, so it gets no split-off energy.", "Spins at the valence edge: the band's two branches lie within 1 meV of each other. Near A they have no splitting that is linear in k, or one with a coefficient under 0.05 eV Å. The fit gives about 0.010, which is too small to be resolved here.", "Spins at the conduction edge: the band's two branches lie within 1 meV of each other. Near A they part by 2αk, with a linear coefficient α of 0.22 eV Å across [0 0 1] and next to nothing along it. The spins circle round the point at right angles to k, in Rashba's pattern. Their component along any one axis makes up at most 50% of their squared length, with each direction of k weighted by its splitting squared. Rashba's pattern makes up 100% of the spins' squared length, with the same weights.", "The remaining notes are on the crystal's structure and ground state.", "At its size, the gap in r²SCAN is typically 20 to 40% too narrow, by our tests, and can be under half the real one."]}, "run_times": {"this_property": ["r²SCAN+SOC single point with band energies (4 atoms, 144 k-points, with a search for the band edges over many further k-points): 11 s on 16 vCPUs (AMD EPYC)."]}}